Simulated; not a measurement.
{"formula": "SrNiIrO6", "space_group": "P312", "property": "effective masses", "method": {"name": "r²SCAN+U without spin–orbit coupling or phonons, as the bare bands' conductivity masses, averaged over each edge's carriers at 300 K", "program": "The DFT code and BoltzTraP2 26.3.1"}, "notes": ["A carrier's mass is the harmonic mean over directions.", "The distance to the next band is the least at one k-point, among the states within 0.1 eV of the edge.", "The masses are averaged over magnetic domains.", "Spin–orbit coupling on its heavy atoms can change the masses markedly.", "The moments are held in their order, which a real crystal may have lost at 300 K. Another order, even of nearly the same energy, can halve or double a heavy mass.", "The magnetic cell is 4 times as large as the crystal's primitive cell. That folds the bands, so the next band can be the same one, brought from another wavevector.", "These masses can depend strongly on the U, and with the same U two codes differed by a quarter in one of our tests. Real carriers in such a crystal may hop as small polarons, which are left out.", "The remaining notes are on the crystal's structure and ground state.", "The magnetic orders were compared without spin–orbit coupling, which is strong on Ir, and can change which is lowest.", "r²SCAN+U can choose the wrong magnetic order, or give one to a crystal that really has none."], "caution": "Some of these results are doubtful; see the notes after them.", "structure": {"cell": {"a": 5.007, "c": 5.425}, "sites": [["Sr", "1a", 0, 0, 0], ["Ni", "1d", "1/3", "2/3", 0.5], ["Ir", "1f", "2/3", "1/3", 0.5], ["O", "6l", 0.3677, -0.0084, 0.6923]], "relaxed_in": "r²SCAN+U (U = 2.4 eV on Ni)", "starting_structure": "a calculated one from the Alexandria database"}, "values": {"electron_mass_mₑ": 22, "electron_masses_by_direction_mₑ": {"in the ab plane": 27, "along c": 17}, "electron_density_of_states_mass_mₑ": 9.1, "effective_density_of_conduction_states_at_300_K_per_cm3": 6.9e+20, "distance_to_the_next_conduction_band_of_its_spin_eV": 0.04, "hole_mass_mₑ": 27, "hole_masses_by_direction_mₑ": {"in the ab plane": 30, "along c": 23}, "hole_density_of_states_mass_mₑ": 16, "effective_density_of_valence_states_at_300_K_per_cm3": 1.6e+21, "distance_to_the_next_valence_band_of_its_spin_eV": 0.0}, "ground_state": {"method": "r²SCAN+U", "program": "dft", "energy_above_hull_meV_per_atom": 54, "magnetic_order": "antiferromagnetic"}, "notes_on_the_results": {"notes": ["The gap of these bands, 0.62 eV, is well under HSE06's, 1.83, but HSE06 can overstate the gaps of such compounds, so either may be the nearer.", "The remaining notes are on the crystal's structure and ground state.", "In its magnetic order, a distortion shifts atoms by up to 0.01 Å, which is averaged out in the structure that is given.", "The crystal has moments on Ir, which has no U, and in our tests on such compounds the gap in r²SCAN+U was typically a third of HSE06's."], "on_the_method": {"known_error": "We have no test on magnets or on bands as narrow as its electrons' and holes', whose masses depend strongly on the functional and the U, and whose real carriers often hop as small polarons."}}, "run_times": {"this_property": ["r²SCAN+U single point with band energies, 4 runs (36 atoms, 128 k-points, spin-polarised): from 1.8 min (bands at 42 k-points) to 7.4 min (bands at 320 k-points) on 16 vCPUs (AMD EPYC), summing to 19 min.", "BoltzTraP2, band interpolation and Boltzmann transport (36 atoms, 22 bands, 89 irreducible k-points): 8 s on 4 vCPUs (AMD EPYC).", "Together these used 5.2 vCPU-hours."]}}